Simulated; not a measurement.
{"formula": "Ca2Ga2O5", "space_group": "Ima2", "property": "surface energy and band edges", "of": {"face": "(1 1 0)", "terminations": ["half a plane of Ga, with CaO at 0.39 Å beneath it as cut", "half a plane of Ga, with CaO at 0.39 Å beneath it as cut"]}, "method": {"name": "r²SCAN on a slab, with HSE06 for the band edges that are marked so", "program": "dft", "known_error": "In our tests on ten faces, ionisation energies were on average 0.4 eV off in HSE06 and 0.8 in r²SCAN, and up to 1.1 and 1.7 too low (MgO), and seven faces' affinities 0.3 and 0.4 eV off on average, and up to 0.9 and 1.2; the surface energy is untested."}, "notes": ["The cut leaves half of one plane on each side, and a face that ends in a whole plane can have very different values.", "The cut breaks 19.2 Ca–O (2.31 to 2.56 Å) and 7.2 Ga–O (1.93 to 2.10 Å) bonds per nm², for the two new faces together.", "The slab's two sides end in the same planes, but their atoms may lie differently, so its energy and stress are their means, and any pair of numbers has one for each.", "The slab is bare and stoichiometric. A learned potential (PET-OMat) chose its cut and starting positions, from which r²SCAN relaxed it, with its middle held. A reconstruction may have been missed.", "The remaining notes are on the crystal's structure and ground state.", "The gap in r²SCAN is typically 20 to 30% too narrow, by our tests."], "caution": "Some of these results are doubtful; see the notes after them.", "values": {"mean_surface_energy_J_per_m2": 1.28, "ionisation_energy_eV": [5.64, 5.64], "electron_affinity_eV": [2.64, 2.63], "ionisation_energy_hse06_eV": [6.26, 6.34], "electron_affinity_hse06_eV": [2.24, 2.32], "mean_tensile_surface_stress_averaged_over_directions_N_per_m": 0.8, "outer_atoms_move_out_from_slab_middle_A": [{"Ga": -0.21}, {"Ga": -0.2}]}, "structure": {"cell": {"a": 14.581, "b": 5.57, "c": 5.351}, "sites": [["Ca", "8c", 0.1071, 0.0276, 0], ["Ga", "4a", 0, 0, 0.4884], ["Ga", "4b", 0.25, 0.5706, 0.0354], ["O", "4b", 0.25, 0.6238, 0.3855], ["O", "8c", 0.0142, 0.7458, 0.2401], ["O", "8c", 0.1411, 0.0702, 0.4581]], "relaxed_in": "r²SCAN", "starting_structure": "a calculated one from the Materials Project", "slab": {"atoms": 108, "thickness_A": 15.6, "surface_cell": {"a": 8.25, "b": 10.7, "gamma": 108.9}}}, "ground_state": {"method": "r²SCAN", "program": "dft", "energy_above_hull_meV_per_atom": 9, "magnetic_order": "none"}, "notes_on_the_results": {"notes": ["Relaxing moves O atoms by up to 2.2 Å, so the values are of a face that has rearranged, and may no longer end as it was cut.", "The surface stress isn't converged with thickness: a thinner slab gives 0.2 N/m."]}, "run_times": {"this_property": ["The learned potential PET-OMat, first guess at the structure, which DFT may not use (18 atoms): 9 s on 4 vCPUs (Intel Xeon).", "The learned potential PET-OMat, screening and relaxations of candidate slabs, 4 runs (at most 128 atoms): from 1.7 min (1 face) to 6.5 min (12 faces) on 16 vCPUs, summing to 13 min.", "r²SCAN relaxation in a fixed cell, 6 runs (cell with vacuum): from 3.9 min (72 atoms, 4 k-points, 8 steps) to 67 min (108 atoms, 4 k-points, 22 steps) on 16 vCPUs, summing to 1.9 h.", "r²SCAN single point, 20 runs: from 20 s (36 atoms, 42 k-points) to 25 min (108 atoms, 42 k-points, cell with vacuum) on 16 vCPUs, summing to 1.9 h.", "r²SCAN single point, 6 runs: from 18 s (18 atoms, 63 k-points) to 2.6 min (72 atoms, 3 k-points, cell with vacuum) on 4 vCPUs (AMD EPYC), summing to 6.7 min.", "r²SCAN single point, 2 runs (180 atoms, 28 k-points, cell with vacuum): 38 min each on 32 vCPUs (AMD EPYC).", "r²SCAN single point with band energies, 3 runs (108 atoms, cell with vacuum): from 7.4 min (8 k-points, bands at 18 k-points) to 12 min (6 k-points, bands at 17 k-points) on 16 vCPUs (AMD EPYC), summing to 27 min.", "r²SCAN single point with band energies, 2 runs (18 atoms, 32 k-points, bands at 1 k-point): 7 to 9 s each on 4 vCPUs (AMD EPYC).", "HSE06 single point, 4 runs: from 28 s (18 atoms, 32 k-points) to 44 min (72 atoms, 4 k-points, cell with vacuum) on 16 vCPUs, summing to 92 min.", "Together these used 137 vCPU-hours.", "These runs were for 7 cuts of its faces together."]}}